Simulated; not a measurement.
{"formula": "Tl9CeTe6", "space_group": "I4/m", "property": "lattice thermal conductivity", "of": {"temperature_K": 300}, "method": {"name": "the phonons' Boltzmann equation by relaxation times, with three-phonon and isotope scattering but none by spins, and wave-like tunnelling between branches, on forces from r²SCAN+rVV10", "program": "The DFT code and phono3py 4.13, with our own scripts for the force constants", "known_error": "In our tests near 300 K, some in PBEsol, crystals that were too anharmonic for this method or had imaginary modes came out at 0.3 to 4 times the measured value."}, "notes": ["The crystal is taken as perfectly ordered, and any mixing of its elements on one kind of site, as in a solid solution, would usually lower the conductivity, and greatly if their masses differ widely.", "The forces are those of the ferromagnetic state that was calculated, at 0 K. Heat that the spins carry is left out, and so is their scattering of phonons. That scattering would lower the lattice's part, above all where the spins are disordered. In our test at 300 K, MnF₂, MnO and MnTe, and NiO and Fe₂O₃ with a U, came out at 0.7 to 1.4 times their measured conductivities, but Cr₂O₃ at 3.4 times.", "An element's sites are numbered in the order in which the structure lists them.", "Wavevectors q are in the reciprocal axes of the conventional cell.", "The vibrations are calculated without spin–orbit coupling, which can shift them with such heavy atoms.", "The remaining notes are on the crystal's structure and ground state.", "r²SCAN leaves the 4f electron of trivalent Ce at the Fermi level, which can make an insulator a metal. A partly filled 4f shell has several states in r²SCAN, and a calculation can end in one that is up to 0.1 eV per atom above the lowest.", "Beside the open 4f shell of trivalent Ce, Eu or Yb, the gap in r²SCAN+rVV10 usually opens at the 4f levels, and was 4 to 8 times too narrow in our tests on five oxides.", "With spin–orbit coupling a gap in r²SCAN+rVV10 is usually too narrow, so it needn't be nearer the real one than the gap without.", "r²SCAN+rVV10 can choose the wrong magnetic order, or give one to a crystal that really has none."], "caution": "Some of these results are doubtful; see the notes after them.", "structure": {"cell": {"a": 8.924, "c": 13.222}, "sites": [["Tl", "2a", 0, 0, 0], ["Tl", "16i", 0.1367, 0.3428, 0.16], ["Ce", "2b", 0, 0, 0.5], ["Te", "4e", 0, 0, 0.2596], ["Te", "8h", 0.1711, 0.6531, 0]], "relaxed_in": "r²SCAN+rVV10", "starting_structure": "a calculated one from the Materials Project"}, "values": {"conductivity_W_per_m_K": null}, "ground_state": {"method": "r²SCAN+rVV10", "program": "dft", "energy_above_hull_meV_per_atom": 0, "magnetic_order": "ferromagnetic", "kind_of_order_is_decided_in_this_method": false}, "notes_on_the_results": {"notes": ["The conductivity isn't settled, since the fitted force constants give imaginary phonons, among them one of 7i cm⁻¹ at the zone-boundary point q = (0, 0, 1) (in the Brillouin zone of I4/m), with 83% of its kinetic energy on Tl (64% on Tl2 and 19% on Tl1) and 11% on Te (11% on Te1), which may be the fit's error or a real instability.", "With the imaginary modes simply left out, phono3py gives 0.29 W/(m K) at 300 K, as a mean over directions, with principal values from 0.28 to 0.29. That is by relaxation times and tunnelling, and without four-phonon scattering. It may be far off, and counts as no value. In our test in DFT, five real crystals with modes of up to 110i cm⁻¹ came out at 0.3 to 1.9 times their measured conductivities.", "Its stability wasn't tested further by a spectrum from frozen waves.", "The remaining notes are on the crystal's structure and ground state.", "The magnetic order is undecided, since the lowest states are too close to rank with confidence. The spins lie 8.9 Å or more apart and hardly couple, so they would be paramagnetic at all but the lowest temperatures."]}, "run_times": {"this_property": ["Drawing of randomly displaced supercells: 2 s on 4 vCPUs (AMD EPYC).", "r²SCAN+rVV10 single point, 90 runs (spin-polarised): from 42 s (48 atoms, 4 k-points) to 4.9 min (80 atoms, 12 k-points) on 16 vCPUs (AMD EPYC), summing to 4.1 h.", "PBEsol+U single point, 4 runs (16 atoms, 16 k-points, spin-polarised): from 46 s (light settings) to 3.8 min on 4 vCPUs (AMD EPYC), summing to 9.7 min.", "PBEsol+U single point (16 atoms, 128 k-points, spin-polarised): 36 s on 16 vCPUs (AMD EPYC).", "PBEsol+U search for the lowest filling of the orbitals, 2 runs (16 atoms, 2×2×2 k-mesh, spin-polarised, light settings): 31 s to 9.5 min each on 4 vCPUs (AMD EPYC).", "PBEsol+U relaxation, 2 runs (16 atoms, spin-polarised): 1.8 min (4×4×4 k-mesh, 7 steps) and 2.6 min (75 k-points, 2 steps) on 16 vCPUs (AMD EPYC).", "PBEsol+U relaxation, with its SCF unconverged (16 atoms, 75 k-points, spin-polarised): 81 s on 16 vCPUs (AMD EPYC).", "PBEsol+U single point with band energies, 3 runs (16 atoms, 75 k-points, spin-polarised): from 29 s (bands at 13 k-points) to 3.4 min (bands at 42 k-points) on 16 vCPUs (AMD EPYC), summing to 4.5 min.", "PBEsol+U single point with band energies (16 atoms, 75 k-points, bands at 5 k-points, spin-polarised): 75 s on 4 vCPUs (AMD EPYC).", "PBEsol+U DFPT permittivity and Born charges with their ground state, 2 runs (16 atoms, spin-polarised): 9.9 min (75 k-points, 144-point k-mesh for the field's response in a reduced basis) and 1.7 h (300 k-points) on 32 vCPUs.", "PBEsol+U DFPT permittivity and Born charges with their ground state, with its SCF unconverged (16 atoms, 300 k-points, spin-polarised): 8.2 min on 32 vCPUs (Intel Xeon).", "phono3py, harmonic phonons, after a fit of force constants to given forces (16 atoms, 490 q-points): 1.9 min on 16 vCPUs (AMD EPYC).", "phono3py, phonon Boltzmann transport by relaxation times with three-phonon scattering, after a fit of force constants to given forces (16 atoms, 490 q-points): 4.7 min on 16 vCPUs (AMD EPYC).", "Together these used 136 vCPU-hours."]}}